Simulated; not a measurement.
{"formula": "K2PdO2", "space_group": "Immm", "property": "lattice thermal conductivity", "of": {"temperature_K": 600}, "method": {"name": "the phonons' Boltzmann equation by relaxation times, with three-phonon and isotope scattering, and wave-like tunnelling between branches, on forces from r²SCAN", "program": "The DFT code and phono3py 4.13, with our own scripts for the force constants", "known_error": "In our tests near 300 K, some in PBEsol, crystals that were too anharmonic for this method or had imaginary modes came out at 0.3 to 4 times the measured value."}, "notes": ["The crystal is taken as perfectly ordered, and any mixing of its elements on one kind of site, as in a solid solution, would usually lower the conductivity, and greatly if their masses differ widely.", "Wavevectors q are in the reciprocal axes of the conventional cell.", "The remaining notes are on the crystal's structure and ground state.", "In our tests on compounds of Rh, Ir, Pd, Pt or Au with oxygen or a halogen, the gap in r²SCAN was typically 30 to 50% narrower than HSE06's, which may itself be too wide."], "caution": "Some of these results are doubtful; see the notes after them.", "structure": {"cell": {"a": 3.133, "b": 6.045, "c": 8.5}, "sites": [["K", "4i", 0, 0, 0.3245], ["Pd", "2b", 0, 0.5, 0.5], ["O", "4g", 0, 0.2208, 0]], "relaxed_in": "r²SCAN", "starting_structure": "a calculated one from the Materials Project"}, "values": {"conductivity_W_per_m_K": null}, "ground_state": {"method": "r²SCAN", "program": "dft", "energy_above_hull_meV_per_atom": 0, "magnetic_order": "none"}, "notes_on_the_results": {"notes": ["The conductivity isn't settled, since the fitted force constants give imaginary phonons, among them one of 5i cm⁻¹ at q = (0, 0, 1/3) (in the Brillouin zone of Immm), moving the atoms mostly along b, with 45% of its kinetic energy on Pd, 37% on K and 18% on O, which may be the fit's error or a real instability.", "With the imaginary modes simply left out, phono3py gives 3.5 W/(m K) at 600 K, as a mean over directions, with principal values from 1.2 to 7.3. That is by relaxation times and tunnelling, and without four-phonon scattering. It may be far off, and counts as no value. In our test in DFT, five real crystals with modes of up to 110i cm⁻¹ came out at 0.3 to 1.9 times their measured conductivities.", "A separate calculation of its harmonic spectrum, by frozen waves, found no imaginary mode at its own wavevectors."]}, "run_times": {"this_property": ["Drawing of randomly displaced supercells: 1 s on 4 vCPUs (Intel Xeon).", "r²SCAN single point, 138 runs: from 12 s (20 atoms, 18 k-points) to 30 s (30 atoms, 18 k-points) on 4 vCPUs (AMD EPYC), summing to 44 min.", "r²SCAN single point, 4 runs (30 atoms): from 17 s (45 k-points) to 24 s (36 k-points) on 16 vCPUs, summing to 79 s.", "r²SCAN DFPT permittivity and Born charges with their ground state (5 atoms, 288 k-points, further k-points of its own for the field's response): 6 s on 16 vCPUs (AMD EPYC).", "phono3py, harmonic phonons, after a fit of force constants to given forces (5 atoms, 2,926 q-points): 14 s on 16 vCPUs (AMD EPYC).", "phono3py, phonon Boltzmann transport by relaxation times with three-phonon scattering, after a fit of force constants to given forces (5 atoms, 2,926 q-points): 4.2 min on 16 vCPUs (AMD EPYC).", "Together these used 4.5 vCPU-hours."]}}